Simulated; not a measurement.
{"formula": "Fe3Ga", "space_group": "P6_3/mmc", "property": "relaxed structure and formation energy", "method": {"name": "r²SCAN", "program": "dft", "known_error": "On magnetic metals in our tests, it missed measured formation enthalpies by 0.08 eV per atom and volumes by 2% on average."}, "notes": ["A learned potential took the relaxation's first steps, and DFT finished it. No distortion of lower symmetry was looked for, except any that an order of spins or orbitals brings, so the crystal may be unstable against one.", "The hull is built from a list of measured and predicted phases of these elements, in the same method. Most of those were relaxed by a learned potential and then loosely by DFT, which in a few left the potential's cell as it was.", "In our tests the cohesive energies of 22 transition metals missed by 0.4 eV per atom on average, and a compound carries its elements' errors in proportion.", "The states at the Fermi level are averaged over about 0.1 eV.", "The formation energy is relative to ferromagnetic bcc Fe and α-Ga.", "A real form can lie above another if it is made at high pressure or temperature. DFT can also misrank two forms, as r²SCAN puts rutile above anatase, and hcp Co above bcc.", "r²SCAN puts the magnetic metals Cr, Fe and Co too low in energy beside many of their compounds, so one that has been made can seem unstable, most of all where that element is among its competing phases. In our tests, the formation energies of CoSb, Co₂P, Zr₂Co, HfCo₂, FeGe, FeSi and Cr₃Si lay about 0.1 to 0.2 eV per atom above measured ones, but those of Pt's alloys with Cr or Fe (CrPt₃, FePt, FePt₃ and Fe₃Pt) lay about as far below.", "r²SCAN can give a metal moments that are too large, or that the real one lacks, and can choose the wrong order."], "structure": {"cell": {"a": 5.162, "c": 4.228}, "sites": [["Fe", "6h", 0.8405, 0.681, 0.25], ["Ga", "2c", "1/3", "2/3", 0.25]], "relaxed_in": "r²SCAN", "before_relaxation": {"source": "a calculated one from the Materials Project", "space_group": "P6_3/mmc", "cell": {"a": 5.164, "c": 4.218}, "sites": [["Fe", "6h", 0.8403, 0.6806, 0.25], ["Ga", "2c", "1/3", "2/3", 0.25]]}}, "values": {"formation_energy_eV_per_atom": -0.088, "energy_above_hull_meV_per_atom": 38, "cohesive_energy_eV_per_atom": 4.3, "band_gap_eV": 0.0, "states_at_fermi_level_per_eV_per_atom": 0.49, "unenhanced_sommerfeld_coefficient_mJ_per_K2_per_mol_of_atoms": 1.16, "density_g_per_cm3": 8.07, "volume_Å3_per_atom": 12.2, "magnetic_order": "ferromagnetic", "kind_of_order_is_decided_in_this_method": true, "net_moment_μB_per_formula_unit": 7.38, "dimensions_of_bonding": 3, "is_polar": false, "nearest_neighbours_Å": {"Fe–Fe": 2.47, "Fe–Ga": 2.58}, "neighbours": {"Fe": "8 Fe (2 at 2.47, 4 at 2.55 and 2 at 2.69 Å) and 4 Ga (2 at 2.58 and 2 at 2.62 Å) [anticuboctahedron]", "Ga": "12 Fe (6 at 2.58 and 6 at 2.62 Å) [anticuboctahedron]"}, "shortest_distances_of_other_pairs_Å": {"Ga–Ga": 3.65}, "lowest_mixture_of_other_formulas": [{"formula": "Fe7Ga3", "space_group": "C2/m", "share_of_atoms": 0.625, "formation_energy_eV_per_atom": -0.106, "structure_is_from": "OQMD"}, {"formula": "Fe5Ga", "space_group": "C2/m", "share_of_atoms": 0.375, "formation_energy_eV_per_atom": -0.09, "structure_is_by_analogy": true}], "energy_above_that_mixture_meV_per_atom": 12}, "measured": ["Measured on GaFe3 (Pm-3m): volume 12.67 Å³/atom (diffraction).", "Measured on GaFe3 (Pm-3m): volume 12.45 Å³/atom (diffraction)."], "notes_on_the_results": {"notes": ["The crystal lies 38 meV per atom above another structure of this formula, a measured one (COD 1525358) in space group Pm-3m. That structure has a formation energy of −0.126 eV per atom and 12.1 Å³ per atom, and is listed with 4 atoms in its primitive cell. On its own mesh of k-points, that structure's gap is zero in r²SCAN (a full calculation may find another magnetic order).", "The relaxed crystal is itself among the listed phases, one from the Materials Project, and the Materials Project or the COD lists a sample in its space group."]}, "run_times": {"relaxation_and_ground_state": ["r²SCAN single point, 7 runs (8 atoms): from 6 s (576 k-points, light settings) to 51 s (576 k-points, spin-polarised, light settings) on 4 vCPUs, summing to 2.7 min.", "r²SCAN single point, 8 runs (spin-polarised): from 14 s (16 atoms, 320 k-points, light settings) to 90 s (8 atoms, 576 k-points, light settings) on 16 vCPUs, summing to 4.5 min.", "r²SCAN relaxation, 4 runs (spin-polarised): from 37 s (8 atoms, 576 k-points, 6 steps) to 3.6 min (8 atoms, 441 k-points, 11 steps) on 16 vCPUs (AMD EPYC), summing to 8.5 min.", "r²SCAN single point, with its SCF unconverged (8 atoms, 576 k-points, spin-polarised, light settings): 1.8 min on 4 vCPUs (AMD EPYC).", "r²SCAN single point with band energies (8 atoms, 1,200 k-points, bands at 209 k-points, spin-polarised): 21 s on 16 vCPUs (AMD EPYC).", "Together these used 3.9 vCPU-hours."]}}